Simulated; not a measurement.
{"formula": "Co2FeSi", "space_group": "Fm-3m", "property": "a calculation that gave no result", "of": "relaxed structure and ground state", "method": {"name": "r²SCAN-L", "program": "VASP 6.6.1", "in_general": "The crystal is relaxed with density functional theory in VASP, a plane-wave PAW code, using r²SCAN-L, a meta-GGA functional that takes the density's Laplacian in place of the orbitals' kinetic energy, with spin. DFT starts from a learned potential's guess (PET-MAD or PET-OMat) where that lies near the starting structure, and from the starting structure too where the guess goes far. A few collinear magnetic orders are tried wherever a moment survives, and the relaxation keeps the starting symmetry unless such an order lowers it. All this is at 0 K, for perfectly ordered crystals, without zero-point energy, spin–orbit coupling, a Hubbard U or long-range dispersion forces. VASP gives the energies, forces and stresses, and our own optimiser moves the atoms and the cell, with the stress corrected for the finite cutoff. With moments it converges badly in VASP at these settings. In our tests on 16 small magnets a tenth of its runs failed, and only four crystals had a result after four or more hours on 16 CPUs. Four elements that it doesn't take here converged in it to energies that seem too low by over 0.1 eV per atom, and a compound could do the same."}, "notes": ["Its times may leave out other runs that it had begun."], "structure": {"relaxed_in": null, "starting_structure": "a calculated one from the Materials Project", "before_relaxation": {"space_group": "Fm-3m", "cell": {"a": 5.599}, "sites": [["Co", "8c", 0.25, 0.25, 0.25], ["Fe", "4a", 0, 0, 0], ["Si", "4b", 0.5, 0.5, 0.5]]}}, "notes_on_the_results": {"notes": ["The electrons settled in another state when the bands were calculated."]}, "run_times": {"this_calculation": ["VASP, r²SCAN-L single point, 9 runs (light settings): from 56 s (4 atoms, 8×8×8 k-mesh) to 13 min (8 atoms, 256 k-points, spin-polarised) on 4 vCPUs (AMD EPYC), summing to 51 min.", "VASP, r²SCAN-L single point, 3 runs (spin-polarised): from 19 min (8 atoms, 500 k-points) to 86 min (16 atoms, 240 k-points) on 16 vCPUs (AMD EPYC), summing to 2.2 h.", "The learned potential PET-OMat, finite-difference Hessian to precondition DFT's relaxation, 8 runs: from 7 s (4 atoms) to 11 s (16 atoms) on 4 vCPUs (AMD EPYC), summing to 76 s.", "VASP, r²SCAN-L relaxation (4 atoms, 432 k-points, spin-polarised, 3 steps): 30 min on 4 vCPUs (AMD EPYC).", "VASP, r²SCAN-L relaxation, 5 runs (spin-polarised): from 22 min (4 atoms, 14×14×14 k-mesh, 4 steps) to 2.0 h (16 atoms, 108 k-points, 6 steps) on 16 vCPUs (AMD EPYC), summing to 5.2 h.", "VASP, r²SCAN-L relaxation (16 atoms, 240 k-points, spin-polarised, 6 steps): 5.6 h on 32 vCPUs (AMD EPYC).", "VASP, r²SCAN-L relaxation, with its SCF unconverged, 2 runs (8 atoms, 500 k-points, spin-polarised): 47 to 73 min each on 16 vCPUs (AMD EPYC).", "VASP, check of an input that wasn't run, unfinished: 1 s on 16 vCPUs (Intel Xeon).", "VASP, r²SCAN-L single point with band energies, 3 runs (4 atoms, 14×14×14 k-mesh, bands at 96 k-points, spin-polarised): 4.8 to 16 min each on 16 vCPUs, summing to 36 min.", "Together these used 344 vCPU-hours."]}}